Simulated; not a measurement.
{"formula": "HoZnSn2", "space_group": "P4/nmm", "property": "Bader charges", "method": {"name": "r²SCAN, with Bader's analysis of the density", "program": "our DFT code", "known_error": "In our tests on ten compounds of lanthanides with 4f in the core, our DFT code's charge on the lanthanide was 0.03 to 0.08 e higher than VASP's, and no other element's differed by more."}, "notes": ["Sites are numbered by element in the order of the structure's list, and are given only where an element's atoms differ by 0.05 e or more.", "A Bader charge is not an oxidation state: in a salt it's usually smaller, and in an alloy it also counts how the atoms share the space.", "Our own script averages the atoms' charges, and gives any maximum of the density on a bond between two like atoms of a non-metal or metalloid to those atoms.", "Electrons between the atoms, as in an electride, count as an atom's unless the density has a maximum there.", "The values leave out spin–orbit coupling.", "The remaining notes are on the crystal's structure and ground state.", "Ho is calculated as trivalent, with its 4f electrons held in the core, so their moment and levels are left out. Its PAW file is pslibrary's, regenerated with an added f projector that was set by agreement with VASP.", "r²SCAN puts grey tin, the reference for Sn, about 0.1 eV per atom too far below white tin, the metal (against the real difference in Mehl et al., arXiv:2010.07168). So a metal's formation energy can be about 0.1 eV too high for each Sn atom, as our fit to measured intermetallics also finds, with a wide scatter. That changes its energy above the hull only where elemental Sn is a competing phase.", "The ground state's values with spin–orbit coupling are our DFT code's without it, plus the changes that VASP finds in r²SCAN, since our DFT code can't add it with our PAW files that hold 4f electrons in the core."], "structure": {"origin_choice": 2, "cell": {"a": 4.317, "c": 9.805}, "sites": [["Ho", "2c", 0.25, 0.25, 0.2493], ["Zn", "2a", 0.75, 0.25, 0], ["Sn", "2b", 0.75, 0.25, 0.5], ["Sn", "2c", 0.25, 0.25, 0.8202]], "relaxed_in": "r²SCAN", "starting_structure": "a calculated one from the Materials Project"}, "values": {"mean_charges_e": {"Ho": 1.45, "Zn": -0.19, "Sn": -0.63}, "charges_of_unlike_sites_e": {"Sn1": -0.55, "Sn2": -0.71}, "mean_basin_volumes_Å3": {"Ho": 17.6, "Zn": 17.4, "Sn": 28.2}}, "ground_state": {"method": "r²SCAN", "program": "our DFT code", "energy_above_hull_meV_per_atom": 29, "magnetic_order_without_4f_moments": "none"}, "run_times": {"this_property": ["Our DFT code, r²SCAN single point with Bader charges (8 atoms, 486 k-points): 23 s on 4 vCPUs (AMD EPYC)."]}}